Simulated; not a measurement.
{"formula": "Li2Si2O5", "space_group": "Ccc2", "property": "second-order optical susceptibility", "method": {"name": "r²SCAN perturbation theory to third order, for the electrons at low frequency with the ions held", "program": "The DFT code for the response for the crystal's structure, with our own scripts for the figures over directions", "known_error": "In our tests on 17 crystals with gaps over 1.5 eV in r²SCAN, a main entry was typically 15% from the one measured with infrared light and at worst 3 times it, in NaNO₂, and small entries were far rougher."}, "notes": ["The response has local fields but no excitons, and keeps r²SCAN's own gap, which is about 6.0 eV on its k-mesh, though a mesh can miss the band edges.", "d is half of χ⁽²⁾, in Voigt's notation with x, y and z along a, b and c. Symmetry, and Kleinman's at low frequency, gives the entries that aren't listed, and all change sign in the inverted crystal.", "A powder's d is Kurtz and Perry's root mean square over orientations, which ignores phase matching. The largest d is a size, without its sign.", "Miller's ratio is the powder's d over the cube of the mean linear susceptibility.", "The remaining notes are on the crystal's structure and ground state.", "The gap in r²SCAN is typically 20 to 30% too narrow, by our tests."], "values": {"powder_d_pm_per_V": 0.11, "largest_d_with_pump_and_harmonic_polarised_alike_pm_per_V": 0.18, "light_polarised_for_that_d": "at θ = 31° from z and φ = 90° from x", "d_pm_per_V": {"d33": 0.18, "d32": 0.11, "d31": 0.0}, "refractive_indices_for_light_polarised": {"along a": 1.55, "along b": 1.554, "along c": 1.562}, "miller_ratio_pm_per_V": 0.039}, "measured": ["Measured: refractive index 1.55 (orthorhombic, at 589 nm, middle principal value).", "Measured: refractive index 1.547 (low-temperature form, at 589 nm, least principal value)."], "structure": {"cell": {"a": 5.805, "b": 14.633, "c": 4.779}, "sites": [["Li", "8d", 0.1518, 0.0572, 0], ["Si", "8d", 0.1557, 0.3521, 0.5021], ["O", "4c", 0.25, 0.25, 0.5604], ["O", "8d", 0.0942, 0.3626, 0.1664], ["O", "8d", 0.169, 0.0713, 0.5972]], "relaxed_in": "r²SCAN", "starting_structure": "a measured one from the Crystallography Open Database"}, "ground_state": {"method": "r²SCAN", "program": "dft", "energy_above_hull_meV_per_atom": 0, "magnetic_order": "none"}, "notes_on_the_results": {"notes": ["The structure was relaxed with older ones."]}, "run_times": {"this_property": ["r²SCAN DFPT Raman tensors and χ⁽²⁾ with their ground state (18 atoms, 36 k-points, further k-points of its own for the field's response): 84 s on 16 vCPUs (Intel Xeon)."]}}